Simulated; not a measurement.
{"formula": "Zr6RhAl2", "space_group": "P-62m", "property": "optical response and colour of a metal", "method": {"name": "r²SCAN", "program": "dft", "known_error": "In our tests on 21 metals, its reflectance near 633 nm missed the measured one by 4 percentage points in the median, but by 19 to 28 in copper, TiN and AuAl₂, and in an earlier test by 38 in VN."}, "notes": ["The spectrum is that of independent particles, without local fields or spin–orbit coupling. The free electrons' damping isn't calculated, but taken as 0.1 eV. The transitions between bands are smeared by 0.1 eV, and their lifetimes, which would smooth peaks and dips, are left out.", "A reflectance is a flat surface's at normal incidence, and the colour is that of its mirror reflection in daylight. They and ε are means over polarisations. The film is free-standing and has that mean ε, and the sunlight is AM1.5G. The sphere is far smaller than the wavelength, and a value for a range is a mean over photon energy. The dip is the lowest clear local minimum from 390 to 750 nm, and its place is only rough.", "The lowest plasmon is taken as the first energy at which ε₁ rises through zero with an ε₂ under 2, or under 5 if that zero is sharp. The strongest peak of energy loss can lie far higher. Over 8 eV ε₁ often grazes zero, so the plasmon can be many eV wide, and another zero could have counted. Its energy hasn't been tested against measurement."], "values": {"unscreened_plasma_energy_of_free_electrons_eV": 3.74, "least_unscreened_plasma_energy_over_polarisations_eV": 2.37, "polarisation_of_plasmon_and_onset": "along c", "lowest_plasmon_eV": 15.62, "interband_onset_eV": null, "reflectance_percent": {"450 nm": 55, "550 nm": 53, "633 nm": 54, "650 nm": 54}, "permittivity_at_633_nm": {"ε1": 2.9, "ε2": 23}, "dip_in_reflectance": {"wavelength_nm": 520, "reflectance_percent": 52}, "interband_ε2": {"0.5 eV": 55, "0.75 eV": 36, "1 eV": 26, "1.25 eV": 22, "1.5 eV": 23, "2 eV": 23, "3 eV": 15, "5 eV": 9.2}, "colour_CIELAB": {"L*": 78, "a*": 1, "b*": -2, "C*": 2}, "sunlight_absorbed_by_an_opaque_piece_percent": 42, "daylight_through_a_10_nm_film_percent": 21, "width_of_hyperbolic_range_eV": 0.0, "absorption_of_a_small_sphere_in_water_um2_per_um3": {"400 to 700 nm": 14, "700 to 1350 nm": 5.3}, "mean_interband_ε2_from_800_to_2500_nm": 30}, "structure": {"cell": {"a": 8.009, "c": 3.355}, "sites": [["Zr", "3f", 0.4026, 0, 0], ["Zr", "3g", 0.7401, 0, 0.5], ["Rh", "1a", 0, 0, 0], ["Al", "2d", "1/3", "2/3", 0.5]], "relaxed_in": "r²SCAN", "starting_structure": "a calculated one from the Alexandria database"}, "ground_state": {"method": "r²SCAN", "program": "dft", "energy_above_hull_meV_per_atom": 1, "magnetic_order": "none"}, "notes_on_the_results": {"notes": ["The free electrons' plasma energy is 3.74 eV (2.4 across c and 5.6 along c). The plasmon is given for light polarised along c, where the crystal conducts best. That polarisation's ε₁ first rises through zero at 1.74 eV, but with an ε₂ of 21 that is too damped to count as a plasmon. The lowest zero that is sharp, or has little loss, is the plasmon at 15.62 eV.", "For light polarised along c, the ε₂ of the transitions between bands is already over 1 at 0.3 eV, the lowest energy that is looked at, so no onset is given. A clear window, in which it stays under 1 just above the plasmon, is looked for only where the plasmon lies under 5 eV.", "At 633 nm, by axis, ε is 4.5 + 23i across c and −0.34 + 22i along c.", "The absorption of a small sphere of it in water has no strong, clear peak between 0.5 and 5 eV, but rises to 58 μm² per μm³ by 5 eV. The sphere's plasmon needs ε₁ near −3.5 and a small ε₂.", "From 0.53 eV to 1.73 eV, ε₁ is negative for one polarisation and positive for another, and that is the widest of several such stretches. But to count as hyperbolic it has to be larger in size than ε₂ in both, and no such range is 0.05 eV wide. Within that stretch it comes nearest at 1.36 eV, where ε is 8.6 + 25i across c and −7.4 + 18i along c."]}, "run_times": {"this_property": ["r²SCAN single point with independent-particle optics (9 atoms, 468 k-points, 89 empty bands, k·p interpolation between the k-points): 21 min on 4 vCPUs (AMD EPYC)."]}}